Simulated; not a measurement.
{"formula": "Ta2Ir2In", "space_group": "P4/mbm", "property": "optical response and colour of a metal", "method": {"name": "r²SCAN", "program": "dft", "known_error": "In our tests on 21 metals, its reflectance near 633 nm missed the measured one by 4 percentage points in the median, but by 19 to 28 in copper, TiN and AuAl₂, and in an earlier test by 38 in VN."}, "notes": ["The spectrum is that of independent particles, without local fields or spin–orbit coupling. The free electrons' damping isn't calculated, but taken as 0.1 eV. The transitions between bands are smeared by 0.1 eV, and their lifetimes, which would smooth peaks and dips, are left out.", "A reflectance is a flat surface's at normal incidence, and the colour is that of its mirror reflection in daylight. They and ε are means over polarisations. The film is free-standing and has that mean ε, and the sunlight is AM1.5G. The sphere is far smaller than the wavelength, and a value for a range is a mean over photon energy.", "The lowest plasmon is taken as the first energy at which ε₁ rises through zero with an ε₂ under 2, or under 5 if that zero is sharp. The strongest peak of energy loss can lie far higher. Over 8 eV ε₁ often grazes zero, so the plasmon can be many eV wide, and another zero could have counted. Its energy hasn't been tested against measurement."], "structure": {"cell": {"a": 7.726, "c": 2.925}, "sites": [["Ta", "4g", 0.1611, 0.6611, 0], ["Ir", "4h", 0.369, 0.869, 0.5], ["In", "2b", 0, 0, 0.5]], "relaxed_in": "r²SCAN", "starting_structure": "a calculated one from the Alexandria database"}, "values": {"unscreened_plasma_energy_of_free_electrons_eV": 3.81, "least_unscreened_plasma_energy_over_polarisations_eV": 3.41, "polarisation_of_plasmon_and_onset": "along c", "lowest_plasmon_eV": 14.87, "interband_onset_eV": null, "reflectance_percent": {"450 nm": 56, "550 nm": 55, "633 nm": 55, "650 nm": 55}, "permittivity_at_633_nm": {"ε1": 10, "ε2": 27}, "interband_ε2": {"0.5 eV": 54, "0.75 eV": 34, "1 eV": 23, "1.25 eV": 30, "1.5 eV": 29, "2 eV": 27, "3 eV": 19, "5 eV": 14}, "colour_CIELAB": {"L*": 79, "a*": 0, "b*": -1, "C*": 1}, "sunlight_absorbed_by_an_opaque_piece_percent": 44, "daylight_through_a_10_nm_film_percent": 15, "width_of_hyperbolic_range_eV": 0.0, "absorption_of_a_small_sphere_in_water_um2_per_um3": {"400 to 700 nm": 9.6, "700 to 1350 nm": 3.8}, "mean_interband_ε2_from_800_to_2500_nm": 33}, "ground_state": {"method": "r²SCAN", "program": "dft", "energy_above_hull_meV_per_atom": 46, "magnetic_order": "none"}, "notes_on_the_results": {"notes": ["The free electrons' plasma energy is 3.81 eV (3.4 across c and 4.5 along c). The plasmon is given for light polarised along c, where the crystal conducts best. That polarisation's ε₁ first rises through zero at 0.89 eV, but with an ε₂ of 22 that is too damped to count as a plasmon. The lowest zero that is sharp, or has little loss, is the plasmon at 14.87 eV.", "Up to 8 eV, the mean ε₂ of the transitions between bands has local peaks of 59 at 0.6 eV and 31 at 1.4 eV. For light polarised along c, the ε₂ of the transitions between bands is already over 1 at 0.3 eV, the lowest energy that is looked at, so no onset is given. A clear window, in which it stays under 1 just above the plasmon, is looked for only where the plasmon lies under 5 eV.", "The absorption of a small sphere of it in water has no strong, clear peak between 0.5 and 5 eV, but rises to 38 μm² per μm³ by 5 eV. The sphere's plasmon needs ε₁ near −3.5 and a small ε₂.", "From 3.29 eV to 3.84 eV, ε₁ is negative for one polarisation and positive for another, and that is the widest of several such stretches. But to count as hyperbolic it has to be larger in size than ε₂ in both, and no such range is 0.05 eV wide. Within that stretch it comes nearest at 3.52 eV, where ε is 2.3 + 18i across c and −1.5 + 18i along c."]}, "run_times": {"this_property": ["r²SCAN single point with independent-particle optics (10 atoms, 324 k-points, 168 bands, k·p interpolation between the k-points): 2.0 min on 4 vCPUs (AMD EPYC)."]}}